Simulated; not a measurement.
{"formula": "Sr2Zn2O2SeS", "space_group": "P3m1", "property": "point defect", "of": {"defect": "La on Sr's site", "site": ["Sr", "1a", 0, 0, 0]}, "method": {"name": "r²SCAN supercell at one k-point, searched from several starting structures in PBEsol, corrected for its size, and set against HSE06's band edges", "program": "VASP 6.6.1, with our DFT code for the band edges and the permittivity, and pydefect 0.10.1 for the correction"}, "notes": ["Charges from +1 to −1 were calculated, in a supercell of 56 atoms whose images lie 10.5 Å apart. There, at one mean-value k-point, away from Γ, VASP relaxed eleven defect structures with PBEsol, and then, with r²SCAN, the best at each charge that the defect held. A relaxation stops, often at its first step in the second functional, once it is predicted to gain under 4 meV more in the first or 8 meV in the second, and that gain is counted. One that runs out of steps may have up to 50 meV left. The size correction (after Kumagai and Oba) uses a static permittivity of 9.2 to 10.9 by axis. Of two sites it is on the one that is lowest at a charge of +1, by 0.02 eV in PBEsol. Its other charges were started only there, and on another site its levels may differ.", "The remaining notes are on the crystal's structure and ground state.", "The gap in r²SCAN is typically 20 to 30% too narrow, by our tests."], "caution": "Some of these results are doubtful; see the notes after them.", "values": {"host_band_gap_eV": 3.1, "stable_charges": [1, 0], "transition_levels": [{"charges": "+1/0", "above_valence_band_eV": 3.06, "below_conduction_band_eV": 0.03, "kind": "shallow donor"}], "formation_energy_with_fermi_level_at_valence_band_top_eV": {"+1": -1.83, "0": 1.24, "-1": 5.1}, "formation_energy_with_fermi_level_in_mid_gap_eV": -0.28, "growth_for_these_energies": {"favours_the_defect": "most", "chemical_potentials_from_elements_at_0_K_eV": {"La": -4.4, "Sr": -2.98}, "in_equilibrium_with": ["solid ZnO from the Materials Project", "solid SrZnOS from OQMD", "solid ZnS from the Materials Project", "solid Sr₄Zn₅₁ from the Materials Project", "solid La₂O₂S from the Materials Project"]}}, "structure": {"cell": {"a": 3.968, "c": 11.684}, "sites": [["Sr", "1a", 0, 0, 0], ["Sr", "1b", "1/3", "2/3", 0.4887], ["Zn", "1c", "2/3", "1/3", 0.2643], ["Zn", "1c", "2/3", "1/3", 0.7754], ["O", "1c", "2/3", "1/3", 0.4257], ["O", "1c", "2/3", "1/3", 0.9369], ["Se", "1a", 0, 0, 0.6931], ["S", "1b", "1/3", "2/3", 0.1945]], "relaxed_in": "r²SCAN", "starting_structure": "a calculated one from the Open Quantum Materials Database"}, "ground_state": {"method": "r²SCAN", "program": "our DFT code", "energy_above_hull_meV_per_atom": 3, "magnetic_order": "none"}, "notes_on_the_results": {"notes": ["Aligned by the mean electrostatic potential, HSE06's valence-band top lies 0.39 eV below r²SCAN's, and its conduction-band bottom 0.18 eV above r²SCAN's, whose gap is 2.53 eV with the supercell's settings. Unless it is said below, a deep level stays put while those edges move, so its depth changes by that edge's shift.", "The level (+1/0) is shallow: no deeper state of its electron was found by a search that began in PBEsol, and a hydrogen-like model with a calculated band mass of 0.27 free-electron masses binds it by roughly 0.034 eV. No negative state was found to be stable in the gap (though the crossing (+1/−1) lies only 0.37 eV inside the conduction band).", "At a charge of +1, it has 3 O at 2.28 Å and 3 S at 3.23 Å, where Sr had 3 O at 2.41 Å and 3 S at 3.23 Å.", "At a charge of −1 it or the atoms near it can rearrange, but the best such structure that was found misses being stable by 0.76 eV where it comes nearest: it has 3 O at 2.29 to 2.38 Å and 3 S at 3.12 to 3.22 Å, where Sr had 3 O at 2.41 Å and 3 S at 3.23 Å, and lies 0.3 Å off the site.", "These energies put the crystal 3 meV per atom above its competing phases of other formulas, which is within the functional's error, so it is taken as level with them, which narrows the chemical potentials' range or fixes them.", "Where La has a partly filled d or f shell, its levels are less sure, since r²SCAN misplaces such a shell. At a charge of −1 the extra electrons spread widely from each of the search's usual starting structures that settled in PBEsol, whose conduction band lies too low. So three distorted starting structures were relaxed again at a k-point where that band lies 0.79 eV higher. The lowest structure that kept those electrons localised was relaxed in r²SCAN at the usual k-point, and kept them there too.", "O₂ is taken as no richer than at 1000 K and 1 bar, and all else is at 0 K. With the Fermi level less than 1.83 eV above the valence-band top its energy is below zero, so it would form until it had pushed the Fermi level back.", "Only the nearest neighbours are listed, so longer bonds may be left out. HSE06 often makes so wide a gap too narrow, by a few tenths of an eV or, in the widest, by over 2 eV, so levels may lie further from one edge or both than is given, and one just inside the true gap may be missed. The edges' error also passes into the formation energies of charged states, and of those with a shallow or localised carrier."], "on_the_method": {"known_error": "Twenty donors' levels were 0.15 eV from measured ones on average, but the seven deeper than 0.1 eV were 0.4 off and the worst 1.4; formation energies were 0.5 eV off for Schottky and Frenkel pairs, nearly all in halides, and a like calculation of neutral oxygen vacancies was 0.8 eV off."}}, "run_times": {"this_property": ["Our DFT code, r²SCAN single point (8 atoms, 72 k-points): 7 s on 4 vCPUs (AMD EPYC).", "Our DFT code, HSE06 single point (8 atoms, 72 k-points): 36 s on 16 vCPUs (AMD EPYC).", "Our DFT code, r²SCAN single point with band energies (8 atoms, 144 k-points, bands at 4 k-points): 7 s on 4 vCPUs (AMD EPYC).", "Our DFT code, r²SCAN DFPT Γ-point phonons, permittivity and Born charges with their ground state (8 atoms, 144 k-points, further k-points of its own for the field's response): 40 s on 16 vCPUs (AMD EPYC).", "pydefect, finite-size charge corrections, 14 runs: 2 to 3 s each on 4 vCPUs (AMD EPYC), summing to 32 s.", "Its runs, timed or not, include those on the perfect crystal, and any on an element, but not those behind its hull of competing phases."]}}